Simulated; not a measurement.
{"formula": "SrHgGeS4", "space_group": "Ama2", "property": "spin–orbit splittings at the band edges", "method": {"name": "r²SCAN with spin–orbit coupling", "program": "dft", "known_error": "In our tests on 11 semiconductors with no atom heavier than tellurium, r²SCAN's split-off energies were typically 5% under the measured ones (in Carrier and Wei, arXiv:cond-mat/0403409), while its gaps are usually too narrow, and its spin splittings have had only one test against measurement (Sakano et al., arXiv:1205.3005)."}, "notes": ["The bands, and so the gap, were made self-consistent with spin–orbit coupling, with no atom moved.", "Coordinates of k are in the reciprocal axes of the conventional cell.", "The remaining notes are on the crystal's structure and ground state.", "The gap in r²SCAN+rVV10 is typically 20 to 30% too narrow, by our tests."], "values": {"r²SCAN_gap_without_the_coupling_eV": 2.23, "r²SCAN_gap_with_the_coupling_eV": 2.21, "valence_top_at": "zone-boundary point k = (0, 1, 0)", "conduction_bottom_at": "zone-boundary point k = (0, 1, 0)", "valence_spin_splitting_meV": 0, "valence_spin_splitting_coefficient_α_eV_Å": "under 0.05", "conduction_spin_splitting_meV": 0, "conduction_spin_splitting_coefficient_α_eV_Å": 0.1}, "structure": {"cell": {"a": 10.33, "b": 10.274, "c": 6.448}, "sites": [["Sr", "4a", 0, 0, 0], ["Hg", "4b", 0.25, 0.1718, 0.449], ["Ge", "4b", 0.25, 0.285, 0.9846], ["S", "4b", 0.25, 0.0962, 0.8065], ["S", "4b", 0.25, 0.4372, 0.7479], ["S", "8c", 0.0792, 0.2732, 0.1943]], "relaxed_in": "r²SCAN+rVV10", "starting_structure": "a calculated one, made by putting other elements into a structure from the Materials Project or the Crystallography Open Database and relaxing it with the learned potential PET-OMat"}, "ground_state": {"method": "r²SCAN+rVV10", "program": "dft", "energy_above_hull_meV_per_atom": 0, "magnetic_order": "none"}, "notes_on_the_results": {"notes": ["Without the coupling, neither edge is a threefold level that lies clear of the other bands, so no split-off energy is given.", "Spins at the valence edge: the band's two branches lie within 1 meV of each other. Near the zone-boundary point k = (0, 1, 0) they have no splitting that is linear in k, or one with a coefficient under 0.05 eV Å. The fit gives about 0.043, which is too small to be resolved here.", "Spins at the conduction edge: the band's two branches lie within 1 meV of each other. Near the zone-boundary point k = (0, 1, 0) they part by 2αk, with a linear coefficient α of 0.10 eV Å along [0 1 0] and next to nothing across it. The spins keep mostly to one axis, along [1 0 0]. Their component along it makes up 99% of their squared length, with each direction of k weighted by its splitting squared. Rashba's pattern makes up 40% of the spins' squared length, with the same weights."]}, "run_times": {"this_property": ["r²SCAN single point, 2 runs (14 atoms): 17 s (32 k-points) and 34 s (108 k-points) on 4 vCPUs (Intel Xeon).", "r²SCAN single point with band energies (14 atoms, 32 k-points, bands at 54 k-points): 9 s on 16 vCPUs (AMD EPYC).", "r²SCAN single point with band energies (14 atoms, 32 k-points, bands at 19 k-points): 29 s on 4 vCPUs (Intel Xeon).", "r²SCAN+SOC single point with band energies (14 atoms, 32 k-points, with a search for the band edges over many further k-points): 94 s on 16 vCPUs (Intel Xeon).", "Together these used 33 vCPU-minutes."]}}